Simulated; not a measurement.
{"formula": "Cd2Cr3O8", "space_group": "P-1", "property": "Bader charges", "method": {"name": "r²SCAN+U (U = 1 eV on Cr), with Bader's analysis of the density", "program": "our DFT code", "known_error": "In our tests on over 100 crystals, our DFT code's and VASP's mean charges of an element differed by 0.01 e in the median, and by about 0.3 e at most, in perchlorates, where our DFT code's match a calculation with all the electrons."}, "notes": ["Sites are numbered by element in the order of the structure's list, and are given only where an element's atoms differ by 0.05 e or more.", "A Bader charge is not an oxidation state: in a salt it's usually smaller, and in an alloy it also counts how the atoms share the space.", "Our own script averages the atoms' charges, and gives any maximum of the density on a bond between two like atoms of a non-metal or metalloid to those atoms.", "The remaining notes are on the crystal's structure and ground state.", "r²SCAN+U can choose the wrong magnetic order, or give one to a crystal that really has none.", "With a U, an order of the d orbitals can distort a crystal far more than it really does."], "values": {"mean_charges_e": {"Cd": 1.4, "Cr": 2.06, "O": -1.12}, "charges_of_unlike_sites_e": {"O1": -1.11, "O2": -1.13, "O3": -1.19, "O4": -1.06}, "mean_basin_volumes_Å3": {"Cd": 15.2, "Cr": 6.9, "O": 12.3}}, "structure": {"cell": {"a": 4.989, "b": 5.892, "c": 6.169, "alpha": 116.93, "beta": 109.55, "gamma": 90.57}, "sites": [["Cd", "2i", 0.1749, 0.716, 0.4377], ["Cr", "1a", 0, 0, 0], ["Cr", "2i", 0.4905, 0.7412, 0.0062], ["O", "2i", 0.0993, 0.1306, 0.8086], ["O", "2i", 0.1043, 0.68, 0.7903], ["O", "2i", 0.4178, 0.0949, 0.2002], ["O", "2i", 0.4627, 0.6078, 0.2069]], "relaxed_in": "r²SCAN+U (U = 1 eV on Cr)", "starting_structure": "a calculated one from the Open Quantum Materials Database"}, "ground_state": {"method": "r²SCAN+U", "program": "our DFT code", "energy_above_hull_meV_per_atom": 57, "magnetic_order": "ferromagnetic"}, "notes_on_the_results": {"notes": ["The remaining notes are on the crystal's structure and ground state.", "The crystal's relaxation began in space group C2/m with 13 atoms in the primitive cell, and didn't keep that symmetry.", "In our tests on oxides of tetravalent or pentavalent Cr, so narrow a gap in r²SCAN with a U was typically a quarter of HSE06's. So it may be several times too narrow, though the only one that we could set against measurement was too wide."]}, "run_times": {"this_property": ["Our DFT code, r²SCAN+U single point with Bader charges (13 atoms, 288 k-points, spin-polarised): 24 s on 16 vCPUs (AMD EPYC)."]}}